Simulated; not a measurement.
{"formula": "K2TbPuTe4", "space_group": "P2/m", "property": "effective masses", "method": {"name": "r²SCAN+rVV10 without spin–orbit coupling or phonons, as the bare bands' conductivity masses, averaged over each edge's carriers at 300 K", "program": "Our DFT code and BoltzTraP2 26.3.1", "known_error": "We have no test on magnets or on bands as narrow as its electrons', whose masses depend strongly on the functional, and whose real carriers often hop as small polarons."}, "notes": ["A carrier's mass is the harmonic mean over directions.", "The distance to the next band is the least at one k-point, among the states within 0.1 eV of the edge.", "Real 4f levels, which are left out, can lie within the gap, and then take the place of a band edge.", "The moments are held in their order, which a real crystal may have lost at 300 K. Another order, even of nearly the same energy, can halve or double a heavy mass.", "In reality an actinide's 5f bands are much changed by spin–orbit coupling and by correlation, which are left out, so the figures for any edge that is made of them are only a rough guide.", "The remaining notes are on the crystal's structure and ground state.", "Tb is calculated as trivalent, with its 4f electrons held in the core, so their moment and levels are left out. Its PAW file is pslibrary's, regenerated with an added f projector that was set by agreement with VASP.", "A partly filled 5f shell has several states in r²SCAN, and a calculation can end in one that is up to 0.1 eV per atom above the lowest, with another gap and another ranking of the magnetic orders.", "With moments on an open 5f shell, the gap in r²SCAN+rVV10 was typically one to two thirds of HSE06's in our tests, both without spin–orbit coupling, which may narrow them.", "With spin–orbit coupling a gap in r²SCAN+rVV10 is usually too narrow, so it needn't be nearer the real one than the gap without.", "The ground state's values with spin–orbit coupling are our DFT code's without it, plus the changes that VASP finds in r²SCAN, since our DFT code can't add it with our PAW files that hold 4f electrons in the core.", "r²SCAN+rVV10 can choose the wrong magnetic order, or give one to a crystal that really has none."], "caution": "Some of these results are doubtful; see the notes after them.", "values": {"electron_mass_mₑ": 11, "electron_masses_by_direction_mₑ": {"along b": 5.5, "along a": 16, "normal to the ab plane": 49}, "electron_density_of_states_mass_mₑ": 14, "effective_density_of_conduction_states_at_300_K_per_cm3": 1.3e+21, "distance_to_the_next_conduction_band_of_its_spin_eV": 0.0, "hole_mass_mₑ": 0.67, "hole_masses_by_direction_mₑ": {"at 4° from a": 0.31, "along b": 1.0, "at 4° from the normal to the ab plane": 3.1}, "hole_density_of_states_mass_mₑ": 0.8, "effective_density_of_valence_states_at_300_K_per_cm3": 1.8e+19, "distance_to_the_next_valence_band_of_its_spin_eV": 0.1}, "structure": {"cell": {"a": 7.871, "b": 4.513, "c": 8.475, "beta": 107.89}, "sites": [["K", "1a", 0, 0, 0], ["K", "1e", 0.5, 0.5, 0], ["Tb", "1f", 0, 0.5, 0.5], ["Pu", "1g", 0.5, 0, 0.5], ["Te", "2m", 0.2329, 0, 0.7127], ["Te", "2n", 0.2572, 0.5, 0.2861]], "relaxed_in": "r²SCAN+rVV10", "starting_structure": "a calculated one from the Alexandria database"}, "ground_state": {"method": "r²SCAN+rVV10", "program": "our DFT code", "energy_above_hull_meV_per_atom": 0, "magnetic_order_without_4f_moments": "antiferromagnetic"}, "notes_on_the_results": {"notes": ["HSE06 puts a band edge in another valley, so the masses may differ from these.", "The gap of these bands, 0.77 eV, is well under HSE06's, 1.89, so their edges may be other states than the real ones, or have other shapes.", "The magnetic cell is twice as large as the crystal's primitive cell. That folds the bands, so the next band can be the same one, brought from another wavevector.", "The remaining notes are on the crystal's structure and ground state.", "The ground state's moments on plutonium are the spins alone, without the orbital moments that spin–orbit coupling brings. The real moments on plutonium, and their order, may be quite different, or they may vanish.", "The ground state's band edges weren't searched for again with spin–orbit coupling, so its gap with that may be too wide."]}, "run_times": {"this_property": ["Our DFT code, r²SCAN+rVV10 single point with band energies, 7 runs (16 atoms, 4×4×4 k-mesh, spin-polarised): from 73 s (bands at 37 k-points) to 14 min (bands at 320 k-points) on 16 vCPUs (AMD EPYC), summing to 24 min.", "BoltzTraP2, band interpolation and Boltzmann transport (16 atoms, 12 bands, 536 irreducible k-points): 18 s on 4 vCPUs (AMD EPYC).", "Together these used 6.5 vCPU-hours."]}}